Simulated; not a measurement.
{"formula": "Ba2RuO5(OH)", "space_group": "Cm", "property": "band gap", "method": {"name": "HSE06, without phonons or spin–orbit coupling", "program": "dft", "known_error": "In our one test on a magnet of a 4d or 5d metal HSE06's gap was about 2 eV wider than the measured one, and in 44 magnetic insulators of 3d metals it missed by 0.7 eV on average."}, "notes": ["Whether the gap is direct is judged in the zone of the magnetic cell, which is twice as large as the crystal's primitive cell and folds its bands.", "An atomic sphere holds only a third to three quarters of a 4d or 5d ion's spin.", "The remaining notes are on the crystal's structure and ground state.", "r²SCAN can choose the wrong magnetic order, or give one to a crystal that really has none."], "caution": "Some of these results are doubtful; see the notes after them.", "structure": {"cell": {"a": 8.009, "b": 8.941, "c": 5.482, "beta": 133.36}, "sites": [["Ba", "4b", 0, 0.2383, 0], ["Ru", "2a", 0.4962, 0, 0.4972], ["O", "2a", 0.2482, 0, 0.4412], ["O", "2a", 0.3758, 0, 0.0773], ["O", "2a", 0.7207, 0, 0.9507], ["O", "2a", 0.819, 0, 0.6008], ["O", "4b", 0.003, 0.2877, 0.498], ["H", "2a", 0.8191, 0, 0.4242]], "relaxed_in": "r²SCAN", "starting_structure": "a calculated one from the Alexandria database"}, "values": {"band_gap_eV": 1.41, "gap_type": "direct", "least_direct_gap_eV": 1.41, "sizes_of_the_largest_moments_within_atomic_spheres_μB": {"Ru": 0.45, "O": 0.14}}, "ground_state": {"method": "r²SCAN", "program": "dft", "energy_above_hull_meV_per_atom": 29, "band_gap_eV": 0.25, "magnetic_order": "antiferromagnetic"}, "notes_on_the_results": {"notes": ["HSE06 can hold up moments and open a false gap in a compound of a 4d or 5d metal that is really a metal, as many ruthenates and molybdates are.", "The remaining notes are on the crystal's structure and ground state.", "The ground state leaves out spin–orbit coupling, which is strong on Ru, and can change or remove the moments, and with them the order and any gap."]}, "run_times": {"this_property": ["HSE06 single point with band energies, 2 runs (20 atoms, 30 k-points, spin-polarised): 84 s (bands at 5 k-points) and 94 s (bands at 4 k-points) on 16 vCPUs (Intel Xeon)."]}}